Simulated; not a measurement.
{"formula": "Eu2InNbO6", "space_group": "P2_1/c", "property": "electric field gradients and quadrupole couplings", "method": {"name": "r²SCAN", "program": "dft", "known_error": "In our tests on 74 crystals, none a known magnet or with a U, 83 quadrupole couplings lay typically 10% from the measured ones, but small ones can be far off, and in four salts with nearly degenerate d orbitals Fe's Mössbauer splittings were mostly 1.6 to 3 times too large."}, "notes": ["The gradients are for atoms at rest. Vzz is the tensor's principal value of largest size. A coupling is the size of eQVzz/h, for the isotope's tabulated quadrupole moment Q (Stone, IAEA, INDC(NDS)-0833, 2021). A site's number counts its element's sites in the structure's order.", "Spin–orbit coupling is left out, which can move the gradients at and beside Eu and In. In our tests it moved some heavy elements' by next to nothing, and Bi's in Bi₂Se₃ by over half.", "We haven't compared a gradient at Eu with measurement, so the known error doesn't cover it.", "The gradients are those of the magnetic state, whose order, uneven filling of the orbitals or slight distortion can give a site a gradient or an asymmetry that the structure's symmetry forbids. Where it makes a site's atoms differ, the largest is given. An NQR line leaves out the hyperfine field of that order, which would split it.", "The remaining notes are on the crystal's structure and ground state.", "r²SCAN can make the volume of a compound of divalent Eu 5% too small.", "r²SCAN puts europium's filled 4f states too high, so the real gap may be much wider than r²SCAN's.", "r²SCAN can choose the wrong magnetic order, or give one to a crystal that really has none."], "caution": "Some of these results are doubtful; see the notes after them.", "structure": {"cell": {"a": 5.675, "b": 5.792, "c": 9.866, "beta": 125.07}, "sites": [["Eu", "4e", 0.2613, 0.046, 0.7493], ["In", "2a", 0, 0, 0], ["Nb", "2d", 0.5, 0, 0.5], ["O", "4e", 0.1722, 0.0241, 0.2595], ["O", "4e", 0.2613, 0.7003, 0.044], ["O", "4e", 0.3504, 0.2193, 0.0485]], "relaxed_in": "r²SCAN", "starting_structure": "a guess, made by putting other elements into another crystal's structure, and relaxing or resizing it with learned potentials"}, "values": {"sites": {"Eu": {"Vzz_1e21_V_per_m2": -10.3, "asymmetry": 0.14, "isotope": "151Eu", "quadrupole_coupling_size_MHz": 225, "highest_NQR_line_MHz": 67.3}, "In": {"Vzz_1e21_V_per_m2": -1.23, "asymmetry": 1.0, "isotope": "115In", "quadrupole_coupling_size_MHz": 23.0, "highest_NQR_line_MHz": 3.5}, "Nb": {"Vzz_1e21_V_per_m2": -1.99, "asymmetry": 0.48, "isotope": "93Nb", "quadrupole_coupling_size_MHz": 15.4, "highest_NQR_line_MHz": 2.52}, "O1": {"Vzz_1e21_V_per_m2": 3.53, "asymmetry": 0.19, "isotope": "17O", "quadrupole_coupling_size_MHz": 2.19, "highest_NQR_line_MHz": 0.651}, "O2": {"Vzz_1e21_V_per_m2": 3.3, "asymmetry": 0.51, "isotope": "17O", "quadrupole_coupling_size_MHz": 2.04, "highest_NQR_line_MHz": 0.586}, "O3": {"Vzz_1e21_V_per_m2": 3.33, "asymmetry": 0.47, "isotope": "17O", "quadrupole_coupling_size_MHz": 2.06, "highest_NQR_line_MHz": 0.595}}}, "ground_state": {"method": "r²SCAN", "program": "dft", "energy_above_hull_meV_per_atom": 9, "magnetic_order": "ferromagnetic"}, "notes_on_the_results": {"notes": ["By Löwdin's projections, In's p orbital along the axis of Vzz holds 0.42 electrons, and the two across it 0.41 each on average. These counts move charge from anions to cations, so they compare only between sites with like neighbours, and to about 0.03 electron. In our tests an imbalance of under 0.2 electron followed the gradient poorly.", "Where the asymmetry is near 1, Vzz's sign and axis say little.", "The remaining notes are on the crystal's structure and ground state.", "Going by its formulas, the lowest mixture of competing phases holds more trivalent Eu than the crystal does. r²SCAN binds that ion too weakly, and so puts the crystal too low against that mixture."]}, "run_times": {"this_property": ["r²SCAN single point with electric field gradients (20 atoms, 160 k-points, spin-polarised): 77 s on 16 vCPUs (Intel Xeon).", "r²SCAN single point (20 atoms, 160 k-points, spin-polarised): 63 s on 16 vCPUs (Intel Xeon).", "Together these used 37 vCPU-minutes."]}}